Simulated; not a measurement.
{"formula": "Sm", "space_group": "R-3m", "property": "relaxed structure and ground state", "method": {"name": "PBEsol", "program": "our DFT code", "in_general": "The crystal is relaxed with density functional theory in our DFT code, a plane-wave PAW code, using PBEsol, a GGA functional, with spin. DFT starts from a learned potential's guess (PET-MAD or PET-OMat) where that lies near the starting structure, and from the starting structure too where the guess goes far. A few collinear magnetic orders are tried wherever a moment survives, and the relaxation keeps the starting symmetry unless such an order lowers it. All this is at 0 K, for perfectly ordered crystals, without zero-point energy, spin–orbit coupling, a Hubbard U or long-range dispersion forces.", "caveats": ["Holding 4f in the core can leave false steps in formation energy against La and Lu, which keep it in the valence. We haven't measured them in PBEsol. A frozen 4f shell overstates the lanthanides' contraction. In our r²SCAN tests against measured cells, insulators' volumes were typically 2% too large with Pr or Nd and 1 to 2% too small with Dy to Tm, against 0.5% too large with Y, La or Lu.", "Our PAW files hold the 4f electrons of Sm in the core, as those of a trivalent ion, so its 4f moments and levels are left out unless a method treats that shell by name."]}, "notes": ["Sm is calculated as trivalent, with its 4f electrons held in the core, so their moment and levels are left out. Its PAW file is pslibrary's, regenerated by Quantum ESPRESSO 7.5's atomic code with an added f projector that was set by agreement with VASP.", "Holding 4f in the core can leave false steps in formation energy against La and Lu, which keep it in the valence. We haven't measured them in PBEsol. A frozen 4f shell overstates the lanthanides' contraction. In our r²SCAN tests against measured cells, insulators' volumes were typically 2% too large with Pr or Nd and 1 to 2% too small with Dy to Tm, against 0.5% too large with Y, La or Lu."], "structure": {"cell": {"a": 3.581, "c": 25.798}, "sites": [["Sm", "3a", 0, 0, 0], ["Sm", "6c", 0, 0, 0.2226]], "relaxed_in": "PBEsol", "starting_structure": "a measured one from the Crystallography Open Database", "before_relaxation": {"space_group": "R-3m", "cell": {"a": 3.621, "c": 26.249}, "sites": [["Sm", "3a", 0, 0, 0], ["Sm", "6c", 0, 0, 0.2222]]}}, "values": {"volume_Å3_per_atom": 31.84, "density_g_per_cm3": 7.84, "formation_energy_eV_per_atom": 0.0, "band_gap_eV": 0.0, "magnetic_order_without_4f_moments": "none"}, "measured": ["Measured at an unlisted temperature: a = 3.621 Å and c = 26.249 Å (Daane et al., Acta Crystallographica, 1954; COD 9014498). The relaxed volume is 3.9% smaller. In the measured cell, the relaxed fractional coordinates put every atom within 0.01 Å of its measured place."], "notes_on_the_results": {"notes": ["Relaxed Sm: space group R-3m, 3 atoms in the primitive cell, 31.84 Å³ per atom, 7.84 g/cm³", "Neighbours: Sm1 has 12 Sm (6 at 3.53 and 6 at 3.58 Å) [cuboctahedron]. Sm2 has 12 Sm (3 at 3.53, 3 at 3.55 and 6 at 3.58 Å) [anticuboctahedron].", "Formation energy: 0.000 eV per atom, from rhombohedral Sm (space group R-3m).", "Magnetism: no moments. No lower state came from starting with parallel or opposed spins. Sm's 4f moment is left out, since its 4f electrons are held in the core.", "Band gap (PBEsol): none, so it is a metal. The density of states at the Fermi level, averaged over about 0.1 eV, is 1.19 per eV per atom."]}, "run_times": {"this_calculation": ["Our DFT code, PBEsol single point, 6 runs: from 2 s (3 atoms, 100 k-points, spin-polarised) to 27 s (6 atoms, 216 k-points, spin-polarised, light settings) on 4 vCPUs, summing to 65 s.", "Our DFT code, PBEsol relaxation (3 atoms, 432 k-points, 4 steps): 8 s on 4 vCPUs (AMD EPYC).", "Our DFT code, PBEsol relaxation (3 atoms, 2,700 k-points, 4 steps): 9 s on 16 vCPUs (AMD EPYC).", "Our DFT code, PBEsol single point with band energies (3 atoms, 578 k-points, bands at 267 k-points): 13 s on 4 vCPUs (Intel Xeon).", "Together these used 8.1 vCPU-minutes."]}}